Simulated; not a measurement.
{"formula": "TlI", "space_group": "Pm-3m", "property": "large polarons", "method": {"name": "r²SCAN+rVV10, by Fröhlich's model and Feynman's solution of it, from the band masses, the Born charges and the vibrations at Γ, with the response to a field in r²SCAN", "program": "dft", "known_error": "In our tests on six simple semiconductors and halides, the electrons' coupling lay within 20% of the value that follows from measurements in five (listed by Devreese, arXiv:cond-mat/0004497) and was half of it in CuCl (whose measured phonon we took from memory), and holes, edges of d or f bands and compounds of Pb, Bi or Po weren't tested."}, "notes": ["Spin–orbit coupling is left out. Where an edge is made of the levels of Tl or I, other than s levels, it can change that carrier's mass severalfold, and the other values change with the mass.", "Masses are in electron masses, at the polar phonons' energy from each band edge, and α is the Fröhlich coupling. The model leaves out short-range forces, which can trap a carrier whatever its α.", "Here k is in the reciprocal vectors of the cell that is given.", "The remaining notes are on the crystal's structure and ground state.", "A real form can lie above another if it is made at high pressure or temperature. DFT can also misrank two forms, as r²SCAN puts rutile above anatase, and hcp Co above bcc.", "Without spin–orbit coupling, the gap in r²SCAN+rVV10 of a halide of Tl or Pb is typically about 10% too narrow.", "With spin–orbit coupling a gap in r²SCAN+rVV10 is usually too narrow, so it needn't be nearer the real one than the gap without."], "structure": {"cell": {"a": 4.186}, "sites": [["Tl", "1a", 0, 0, 0], ["I", "1b", 0.5, 0.5, 0.5]], "relaxed_in": "r²SCAN+rVV10", "starting_structure": "a calculated one from the Materials Project"}, "values": {"electron_frohlich_coupling": 2.73, "electron_polaron_binding_meV": 31, "electron_polaron_mass_m_e": null, "hole_frohlich_coupling": 3.85, "hole_polaron_binding_meV": 44, "hole_polaron_mass_m_e": 1.7, "mean_longitudinal_polar_phonon_meV": 11}, "ground_state": {"method": "r²SCAN+rVV10", "program": "dft", "energy_above_hull_meV_per_atom": 9, "magnetic_order": "none"}, "notes_on_the_results": {"notes": ["ε∞ is 6.47 and ε₀ is 40.7, and 1/ε∞ − 1/ε₀, as a mean over directions, is 0.130. The longitudinal polar modes that screen most lie at about 11 meV.", "Electrons, at R: the conductivity mass is 0.35, and α uses ⟨√m⟩² = 0.35, over 3 bands. Summed over the polar modes, α is 2.73, and with a mean phonon of 11 meV the length √(ħ/2mω) is 31.4 Å. The polaron is bound by 30.9 meV, and its mass is 0.62. The bands' mixing, which is left out, would make the polaron heavier. By direction and band, the masses run from about 0.15 to 0.86 or more, so one mass stands for them only roughly. The band is no ellipsoid, and by a rough estimate its warping could change the polaron's mass by over a fifth. So the polaron's mass counts as no value.", "Holes, at a point near k = (0.17, 0.17, 0.17): the conductivity mass is 0.55, and α uses ⟨√m⟩² = 0.70. Summed over the polar modes, α is 3.85, and with a mean phonon of 11 meV the length √(ħ/2mω) is 22.3 Å. The polaron is bound by 44.4 meV, and its mass is 1.7. With the band's anisotropy, the coupling adds to the polaron's mass, to first order, as α = 5.00 would in a round band. By direction and band, the masses run from about 0.25 to 1.5 or more, so one mass stands for them only roughly. Another valley at X, 0.05 eV further from the gap, is left out.", "Each band within 0.12 eV of an edge is calculated out to 0.4 Å⁻¹ from it, and interpolated smoothly between the calculated directions. The conductivity mass is from the carriers' mean squared speed in those bands, by Boltzmann's weights. Their kT is set to two fifths of the phonons' energy, so that a parabolic band's current would be carried at that energy.", "For the coupling and the range of masses, a band is taken as a parabola in each direction, which understates α and the polaron's mass where it flattens further out. Where it doesn't reach the phonons' energy, the parabola is fitted where it comes nearest to that, and is rough. In the coupling, a split-off band counts by its Boltzmann factor at 300 K, or is left out if it's over 0.04 eV away and flat in some direction. A polaron's mass is the conductivity mass times the factor that Feynman's whole solution gives for the ellipsoid that best fits its band.", "The remaining notes are on the crystal's structure and ground state.", "The crystal lies 9 meV per atom above another structure of this formula, a measured one (COD 9008981) in space group Cmcm."]}, "run_times": {"this_property": ["r²SCAN+rVV10 finite-difference Γ-point phonons with their ground state (2 atoms, 256 k-points): 10 s on 4 vCPUs (Intel Xeon).", "r²SCAN DFPT permittivity and Born charges with their ground state (2 atoms, 256 k-points, further k-points of its own for the field's response): 11 s on 4 vCPUs (Intel Xeon Platinum 8488C).", "r²SCAN+rVV10 single point with band energies, 5 runs (2 atoms, 128 k-points): from 3 s (bands at 3 k-points) to 6 s (bands at 64 k-points) on 4 vCPUs (Intel Xeon), summing to 22 s.", "Together these used 2.9 vCPU-minutes."]}}